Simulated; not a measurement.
{"series": "Core levels of the products of the adsorption of AcOH on amorphous HfO₂", "what_changes": "how the surface is ended", "about": "These values are gathered from the members' own records, and the series may have further members that aren't given here. A pair of members is compared in the methods that have both. The methods disagree on it if two put it in opposite orders, each by more than any stated margin, and it's otherwise too close to tell if one is within that margin. Signs are counted likewise. A percentage is null where the mean size is within the margin. Agreement between methods doesn't show that they're right.", "quantities": [{"quantity": "O 1s binding energy from the clean face's vacuum level, in eV", "methods_and_checks": ["Plane-wave PAW DFT in VASP 6.6.1, as the difference of total energies with and without a core hole, corrected on a surface for the hole's periodic images. Each functional takes the same structure, which r²SCAN+rVV10 in our DFT code relaxed, mostly from a learned potential's proposal. Each element's binding energies are tied to one measured line, so the functionals' agreement on their size shows little, and it's their changes between members that test them. The runs have a frozen core, and on our test molecules r²SCAN's 2p shifts of Al, Si, P and S were on average 6 to 7% larger than all-electron PySCF's, by up to 0.6 eV, and some metals' were off by as large a share or more. A small shift whose initial- and final-state parts nearly cancel can be off by a larger one. A member with unlike atoms of an element gives the sort that its note names. Unless the quantity names an element, that atom can be of another element from one member to the next, as the one that binds comes first. Outside metals each face has its own zero, its vacuum level, so a change of binding energy between faces includes that of their potentials, and spectra wouldn't show it as it stands. Members can differ in their site and coverage, and their own records have the known errors."], "members": [{"member": "bare amorphous HfO₂", "note": "1s of O in C2H3O2, bonded to C, and to Hf of the surface; its sort is unchecked against measurements", "r²SCAN": 537.11, "HSE06": 537.08, "PBEsol": 537.18}, {"member": "amorphous HfO₂ with 6.7 F per nm²", "note": "1s of O in C2H3O2, bonded to C, and to Hf of the surface; its sort is unchecked against measurements", "r²SCAN": 537.87, "HSE06": 537.87, "PBEsol": 537.89}], "agreement": {"margin": 0.1, "all methods": {"on_each_member's_sign": {"agree": 2, "disagree": 0}, "on_each_pair's_order": {"agree": 1, "disagree": 0}}, "HSE06 against r²SCAN": {"on_each_member's_sign": {"agree": 2, "disagree": 0}, "on_each_pair's_order": {"agree": 1, "disagree": 0}, "mean_difference": -0.015, "mean_absolute_difference_as_percent_of_the_mean_size": 0.0, "mean_absolute_difference_in_changes_between_members_as_percent_of_their_mean_size": 3.9}, "PBEsol against r²SCAN": {"on_each_member's_sign": {"agree": 2, "disagree": 0}, "on_each_pair's_order": {"agree": 1, "disagree": 0}, "mean_difference": 0.045, "mean_absolute_difference_as_percent_of_the_mean_size": 0.0, "mean_absolute_difference_in_changes_between_members_as_percent_of_their_mean_size": 6.6}}}, {"quantity": "shift from free AcOH's O bonded to C, in eV", "methods_and_checks": ["Plane-wave PAW DFT in VASP 6.6.1, as the difference of total energies with and without a core hole, corrected on a surface for the hole's periodic images. Each functional takes the same structure, which r²SCAN+rVV10 in our DFT code relaxed, mostly from a learned potential's proposal. Each element's binding energies are tied to one measured line, so the functionals' agreement on their size shows little, and it's their changes between members that test them. The runs have a frozen core, and on our test molecules r²SCAN's 2p shifts of Al, Si, P and S were on average 6 to 7% larger than all-electron PySCF's, by up to 0.6 eV, and some metals' were off by as large a share or more. A small shift whose initial- and final-state parts nearly cancel can be off by a larger one. A member with unlike atoms of an element gives the sort that its note names. Unless the quantity names an element, that atom can be of another element from one member to the next, as the one that binds comes first. Outside metals each face has its own zero, its vacuum level, so a change of binding energy between faces includes that of their potentials, and spectra wouldn't show it as it stands. Members can differ in their site and coverage, and their own records have the known errors."], "members": [{"member": "bare amorphous HfO₂", "note": "1s of O in C2H3O2, bonded to C, and to Hf of the surface; counted from free AcOH's O bonded to C; its sort is unchecked against measurements", "r²SCAN": -1.08, "HSE06": -1.11, "PBEsol": -1.08}, {"member": "amorphous HfO₂ with 6.7 F per nm²", "note": "1s of O in C2H3O2, bonded to C, and to Hf of the surface; counted from free AcOH's O bonded to C; its sort is unchecked against measurements", "r²SCAN": -0.32, "HSE06": -0.33, "PBEsol": -0.37}], "agreement": {"margin": 0.1, "all methods": {"on_each_member's_sign": {"agree": 2, "disagree": 0}, "on_each_pair's_order": {"agree": 1, "disagree": 0}}, "HSE06 against r²SCAN": {"on_each_member's_sign": {"agree": 2, "disagree": 0}, "on_each_pair's_order": {"agree": 1, "disagree": 0}, "mean_difference": -0.02, "mean_absolute_difference_as_percent_of_the_mean_size": 2.9, "mean_absolute_difference_in_changes_between_members_as_percent_of_their_mean_size": 2.6}, "PBEsol against r²SCAN": {"on_each_member's_sign": {"agree": 2, "disagree": 0}, "on_each_pair's_order": {"agree": 1, "disagree": 0}, "mean_difference": -0.025, "mean_absolute_difference_as_percent_of_the_mean_size": 3.6, "mean_absolute_difference_in_changes_between_members_as_percent_of_their_mean_size": 6.6}}}, {"quantity": "C 1s binding energy from the clean face's vacuum level, in eV", "methods_and_checks": ["Plane-wave PAW DFT in VASP 6.6.1, as the difference of total energies with and without a core hole, corrected on a surface for the hole's periodic images. Each functional takes the same structure, which r²SCAN+rVV10 in our DFT code relaxed, mostly from a learned potential's proposal. Each element's binding energies are tied to one measured line, so the functionals' agreement on their size shows little, and it's their changes between members that test them. The runs have a frozen core, and on our test molecules r²SCAN's 2p shifts of Al, Si, P and S were on average 6 to 7% larger than all-electron PySCF's, by up to 0.6 eV, and some metals' were off by as large a share or more. A small shift whose initial- and final-state parts nearly cancel can be off by a larger one. A member with unlike atoms of an element gives the sort that its note names. Unless the quantity names an element, that atom can be of another element from one member to the next, as the one that binds comes first. Outside metals each face has its own zero, its vacuum level, so a change of binding energy between faces includes that of their potentials, and spectra wouldn't show it as it stands. Members can differ in their site and coverage, and their own records have the known errors."], "members": [{"member": "bare amorphous HfO₂", "note": "1s of C in C2H3O2, bonded to 2 O and C; its own record has a doubt; its sort is unchecked against measurements. Its energy was slow to settle, probably as electrons drifted into a level that the hole pulls down, so every functional's value may include some or all of that transfer.", "r²SCAN": 293.93, "HSE06": 294.19, "PBEsol": 293.82}, {"member": "amorphous HfO₂ with 6.7 F per nm²", "note": "1s of C in C2H3O2, bonded to 2 O and C; its own record has a doubt; its sort is unchecked against measurements. Its energy was slow to settle, probably as electrons drifted into a level that the hole pulls down, so every functional's value may include some or all of that transfer.", "HSE06": 295.04, "PBEsol": 294.56}]}, {"quantity": "shift from free AcOH's C bonded to 2 O and C, in eV", "methods_and_checks": ["Plane-wave PAW DFT in VASP 6.6.1, as the difference of total energies with and without a core hole, corrected on a surface for the hole's periodic images. Each functional takes the same structure, which r²SCAN+rVV10 in our DFT code relaxed, mostly from a learned potential's proposal. Each element's binding energies are tied to one measured line, so the functionals' agreement on their size shows little, and it's their changes between members that test them. The runs have a frozen core, and on our test molecules r²SCAN's 2p shifts of Al, Si, P and S were on average 6 to 7% larger than all-electron PySCF's, by up to 0.6 eV, and some metals' were off by as large a share or more. A small shift whose initial- and final-state parts nearly cancel can be off by a larger one. A member with unlike atoms of an element gives the sort that its note names. Unless the quantity names an element, that atom can be of another element from one member to the next, as the one that binds comes first. Outside metals each face has its own zero, its vacuum level, so a change of binding energy between faces includes that of their potentials, and spectra wouldn't show it as it stands. Members can differ in their site and coverage, and their own records have the known errors."], "members": [{"member": "bare amorphous HfO₂", "note": "1s of C in C2H3O2, bonded to 2 O and C; counted from free AcOH's C bonded to 2 O and C; its own record has a doubt; its sort is unchecked against measurements. Its energy was slow to settle, probably as electrons drifted into a level that the hole pulls down, so every functional's value may include some or all of that transfer.", "r²SCAN": -1.33, "HSE06": -1.29, "PBEsol": -1.35}, {"member": "amorphous HfO₂ with 6.7 F per nm²", "note": "1s of C in C2H3O2, bonded to 2 O and C; counted from free AcOH's C bonded to 2 O and C; its own record has a doubt; its sort is unchecked against measurements. Its energy was slow to settle, probably as electrons drifted into a level that the hole pulls down, so every functional's value may include some or all of that transfer.", "HSE06": -0.44, "PBEsol": -0.61}]}, {"quantity": "shift from free AcOH's C bonded to 3 H and C, in eV", "methods_and_checks": ["Plane-wave PAW DFT in VASP 6.6.1, as the difference of total energies with and without a core hole, corrected on a surface for the hole's periodic images. Each functional takes the same structure, which r²SCAN+rVV10 in our DFT code relaxed, mostly from a learned potential's proposal. Each element's binding energies are tied to one measured line, so the functionals' agreement on their size shows little, and it's their changes between members that test them. The runs have a frozen core, and on our test molecules r²SCAN's 2p shifts of Al, Si, P and S were on average 6 to 7% larger than all-electron PySCF's, by up to 0.6 eV, and some metals' were off by as large a share or more. A small shift whose initial- and final-state parts nearly cancel can be off by a larger one. A member with unlike atoms of an element gives the sort that its note names. Unless the quantity names an element, that atom can be of another element from one member to the next, as the one that binds comes first. Outside metals each face has its own zero, its vacuum level, so a change of binding energy between faces includes that of their potentials, and spectra wouldn't show it as it stands. Members can differ in their site and coverage, and their own records have the known errors."], "members": [{"member": "bare amorphous HfO₂", "note": "1s of C in C2H3O2, bonded to 3 H and C; counted from free AcOH's C bonded to 3 H and C; its sort is unchecked against measurements", "r²SCAN": -1.03, "HSE06": -1.02, "PBEsol": -1.03}, {"member": "amorphous HfO₂ with 6.7 F per nm²", "note": "1s of C in C2H3O2, bonded to 3 H and C; counted from free AcOH's C bonded to 3 H and C; its sort is unchecked against measurements", "r²SCAN": -0.47, "HSE06": -0.45, "PBEsol": -0.5}], "agreement": {"margin": 0.1, "all methods": {"on_each_member's_sign": {"agree": 2, "disagree": 0}, "on_each_pair's_order": {"agree": 1, "disagree": 0}}, "HSE06 against r²SCAN": {"on_each_member's_sign": {"agree": 2, "disagree": 0}, "on_each_pair's_order": {"agree": 1, "disagree": 0}, "mean_difference": 0.015, "mean_absolute_difference_as_percent_of_the_mean_size": 2.0, "mean_absolute_difference_in_changes_between_members_as_percent_of_their_mean_size": 1.8}, "PBEsol against r²SCAN": {"on_each_member's_sign": {"agree": 2, "disagree": 0}, "on_each_pair's_order": {"agree": 1, "disagree": 0}, "mean_difference": -0.015, "mean_absolute_difference_as_percent_of_the_mean_size": 2.0, "mean_absolute_difference_in_changes_between_members_as_percent_of_their_mean_size": 5.4}}}, {"quantity": "shift from the substrate's own line, of a surface atom that the species has changed, in eV", "methods_and_checks": ["Plane-wave PAW DFT in VASP 6.6.1, as the difference of total energies with and without a core hole, corrected on a surface for the hole's periodic images. Each functional takes the same structure, which r²SCAN+rVV10 in our DFT code relaxed, mostly from a learned potential's proposal. Each element's binding energies are tied to one measured line, so the functionals' agreement on their size shows little, and it's their changes between members that test them. The runs have a frozen core, and on our test molecules r²SCAN's 2p shifts of Al, Si, P and S were on average 6 to 7% larger than all-electron PySCF's, by up to 0.6 eV, and some metals' were off by as large a share or more. A small shift whose initial- and final-state parts nearly cancel can be off by a larger one. A member with unlike atoms of an element gives the sort that its note names. Unless the quantity names an element, that atom can be of another element from one member to the next, as the one that binds comes first. Outside metals each face has its own zero, its vacuum level, so a change of binding energy between faces includes that of their potentials, and spectra wouldn't show it as it stands. Members can differ in their site and coverage, and their own records have the known errors."], "members": [{"member": "bare amorphous HfO₂", "note": "4f7/2 of surface Hf bonded to 5 O, and to O of the species; its sort is unchecked against measurements", "r²SCAN": 0.25, "HSE06": 0.27, "PBEsol": 0.23}, {"member": "amorphous HfO₂ with 6.7 F per nm²", "note": "4f7/2 of surface Hf bonded to 3 O and 3 F, and to O of the species; its sort is unchecked against measurements", "r²SCAN": 0.99, "HSE06": 1.04, "PBEsol": 0.92}], "agreement": {"margin": 0.1, "all methods": {"on_each_member's_sign": {"agree": 2, "disagree": 0}, "on_each_pair's_order": {"agree": 1, "disagree": 0}}, "HSE06 against r²SCAN": {"on_each_member's_sign": {"agree": 2, "disagree": 0}, "on_each_pair's_order": {"agree": 1, "disagree": 0}, "mean_difference": 0.035, "mean_absolute_difference_as_percent_of_the_mean_size": 5.6, "mean_absolute_difference_in_changes_between_members_as_percent_of_their_mean_size": 4.1}, "PBEsol against r²SCAN": {"on_each_member's_sign": {"agree": 2, "disagree": 0}, "on_each_pair's_order": {"agree": 1, "disagree": 0}, "mean_difference": -0.045, "mean_absolute_difference_as_percent_of_the_mean_size": 7.3, "mean_absolute_difference_in_changes_between_members_as_percent_of_their_mean_size": 6.8}}}]}